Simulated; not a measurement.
{"film": "amorphous Y₂Si₂O₇", "guest": "Ru", "charge": "0", "method": "Plane-wave PAW DFT in our DFT code, at Γ, in fixed periodic cells with one added atom of the guest. Many starts were proposed by a learned potential, and r²SCAN found every structure here, with a cutoff of 330 eV, coarse grids and a held total spin. Energies are single points at those structures, with a free spin and the program's search for lower electronic states, in r²SCAN, r²SCAN+rVV10 and PBEsol at 570 eV, and in HSE06 and DD-PBE0 at 510 eV. (The cutoffs are smooth, and the program's warnings quote their upper ends, 10% higher.) Another method may prefer another site, spin or path than r²SCAN's. DD-PBE0 is PBE0 with 1/ε∞ of exact exchange, here 0.32. A full shell with a wide gap was tested for a magnetic state only in r²SCAN. There is no spin–orbit coupling, and no thermal or zero-point term. A cell's highest filled and lowest empty Kohn–Sham levels are given where they lie at the guest, shifted for its images, which can put them outside the gap.", "cells": "The film is modelled by 5 periodic cells, with no surface, which were chosen from 8 for a low energy and a wide gap. They were quenched from the melt, with springs to keep hot anions from pairing: 5 by the learned potential NEP89, under 1 GPa, at a median of about 9 K/ps. The learned potential PET-MAD-S 1.6 then annealed each briefly and kept whichever of 210 or more local disturbances lowered it, and r²SCAN+rVV10 relaxed it to zero stress. This record uses 2 of them.", "check_against_measurements": "This film and charge haven't been checked. In the method's main check, which it missed, singly charged ions' barriers in SiO₂ and As₂Se₃ were about a quarter too low. Six looser comparisons were from 56% too low to 31% too high, and four disputed or doubtful measurements were missed by factors of 2 to 9.", "known_errors": "Cells' barriers scatter by a median 21% of their mean. A missed chain leaves a barrier too high, and a missed site too low. Searched twice as hard from another seed, 11 barriers under 2.8 eV moved by a mean of 7% (37% at worst). Higher ones are usually too high: 11 moved by a mean of 12% (39% at worst), mostly downwards. The RPA, at r²SCAN's structures, differed from 113 full shells' barriers by a mean of 4%, and VASP's r²SCAN from 14 barriers by 1%. In cells four times as large, 9 barriers at charge +1 moved by a mean of 1.4%, and 3 other saddles weren't found again. Real films have rarer and deeper traps, and other defects, than a few small cells do.", "film_alone": {"atoms_in_a_cell": {"O": 70, "Si": 20, "Y": 20}, "density_g_per_cm3": 4.04, "r²SCAN_permittivity_at_Γ_as_a_median_of_three_cells": {"static": 10.99, "optical": 3.09}, "gap_at_Γ_eV": {"r²SCAN": 4.9, "r²SCAN+rVV10": 4.79, "PBEsol": 4.26, "HSE06": 6.02, "DD-PBE0": 7.46}}, "definitions": "A cell's barrier is the highest top on the lowest chain of hops found that takes the guest from its lowest site to a site at least 10 Å away, and counts from the lowest site. The search, in r²SCAN, pulled the guest from the low sites in many directions, ran elastic bands between some of them, converged the saddles that mattered, and relaxed to both sides of each. The other methods were run only at the first site and r²SCAN's one or two highest tops, so they can miss their own highest. It's that atom's own barrier, with no field and no other defect. The charge is the whole cell's, and the barrier has no correction for its images. The film's strain energy is that of its atoms as they stand, with the guest taken away, over the untouched film. Its lasting change compares the last site with the first, each emptied and relaxed. Two of the film's atoms count as bonded up to 0.33 Å over their covalent radii's sum, unless both are Si, Ge, B or P and they share two or more N, O or C neighbours. A bond is listed as broken or made only if their distance also changes by over 0.5 Å, and a metal's contacts with metals, Si or Ge aren't listed.", "this_charge's_mean_energy_over_the_stablest_at_mid-gap_eV": {"r²SCAN": 1.2, "HSE06": 1.83}, "methods_spread_percent_of_r²SCAN's": 11, "methods_agree_on_the_cells'_order": true, "rates": {"about": "log₁₀ of the rate a second of such a move, from each method's mean barrier, with an assumed prefactor of 10¹³ a second, no field, and the film and the charge unchanged. An error of 0.2 eV is 1.5 powers of ten at 400 °C.", "100 °C": {"r²SCAN": -22.3, "r²SCAN+rVV10": -21.8, "PBEsol": -21.2, "HSE06": -24.3, "DD-PBE0": -25.0, "r²SCAN's_slowest_and_fastest_cells": [-28.0, -16.4]}, "400 °C": {"r²SCAN": -6.5, "r²SCAN+rVV10": -6.3, "PBEsol": -5.9, "HSE06": -7.7, "DD-PBE0": -8.0, "r²SCAN's_slowest_and_fastest_cells": [-9.7, -3.3]}}, "by_cell": {"cell 1": {"search": "22 paths that a learned potential proposed, 2378 pulls (97 of them drawing together atoms of the film that had lost a bond) and 54 bands met 784 sites and 280 converged saddles, in 77,674 force calls, of which the last 15,196 gained little or nothing. It had gone on from a lower site that was found after it first ended.", "r²SCAN": {"lowest_site": {"film's_bonds_changed": {"broken": {"Y–O": 9, "Si–O": 1}, "made": {"Y–O": 9}}, "neighbours_Å": "O 2.03, O 2.15, O 2.21, Si 2.23, O 2.34", "guest's_Bader_charge_e": 0.18, "cell's_moment_μB": 0, "highest_filled_level": {"over_the_film's_valence_edge_eV": 2.88, "share_on_the_guest": 0.73}, "lowest_empty_level": {"over_the_film's_valence_edge_eV": 4.56, "share_on_the_guest": 0.5}, "film's_strain_energy_eV": 6.25}, "highest_top": {"distance_from_the_lowest_site_Å": 5.0, "film's_bonds_changed_since_then": {"broken": {"Y–O": 10, "Si–O": 1}, "made": {"Y–O": 8, "Si–O": 2}}, "guest's_Bader_charge_e": -0.03, "cell's_moment_μB": 0.0, "guest's_Hirshfeld_moment_μB": 0.01, "highest_filled_level": {"over_the_film's_valence_edge_eV": 2.55, "share_on_the_guest": 0.71}, "lowest_empty_level": {"over_the_film's_valence_edge_eV": 4.25, "share_on_the_guest": 0.63}, "film's_strain_energy_eV": 3.37}, "hops": [{"top_eV": 1.42, "neighbours_at_the_top_Å": "O 2.20, O 2.21, O 2.42, O 2.47, Y 2.80", "next_site_eV": 0.92, "neighbours_there_Å": "O 2.05, O 2.13, O 2.20, O 2.22, Y 2.73, Y 2.81", "guest_moves_Å": 6.5, "film's_largest_move_Å": 1.7, "lesser_sites_passed": 10}, {"top_eV": 3.04, "next_site_eV": 1.19, "neighbours_there_Å": "O 2.10, O 2.14, O 2.19, O 2.21, Si 2.31, O 2.33, Si 2.42, Y 2.69", "guest_moves_Å": 4.9, "film's_largest_move_Å": 1.4, "lesser_sites_passed": 12}, {"top_eV": 3.02, "next_site_eV": 1.24, "neighbours_there_Å": "O 2.13, O 2.15, O 2.17, O 2.26, Y 2.56", "guest_moves_Å": 3.8, "film's_largest_move_Å": 1.8, "lesser_sites_passed": 14}, {"top_eV": 2.45, "neighbours_at_the_top_Å": "O 2.04, O 2.04, O 2.39, O 2.55, Y 2.58, Y 3.23", "next_site_eV": 0.84, "guest_moves_Å": 5.1, "film's_largest_move_Å": 2.2, "lesser_sites_passed": 5}, {"top_eV": 2.36, "neighbours_at_the_top_Å": "O 1.95, O 2.05, O 2.27, Si 2.27, Y 3.01", "next_site_eV": 0.49, "guest_moves_Å": 2.8, "film's_largest_move_Å": 1.3, "lesser_sites_passed": 7}, {"top_eV": 2.24, "neighbours_at_the_top_Å": "O 2.04, O 2.05, O 2.06, Si 2.23, Y 2.66", "next_site_eV": 2.15, "neighbours_there_Å": "O 2.04, O 2.14, O 2.19, Si 2.21, O 2.33, Y 2.63", "guest_moves_Å": 1.4, "film's_largest_move_Å": 1.1}], "film's_bonds_changed_at_the_end": {"broken": {"Y–O": 15, "Si–O": 1}, "made": {"Si–O": 2, "Y–O": 10}}, "lasting_change_in_the_film_eV": 0.32}}}, "doubts": ["Some of these results are doubtful; see the notes after them."], "notes_on_the_results": {"doubts": ["In the single step over the highest top in cell 2, one of the film's atoms moves 1.0 Å, and the guest only 0.3 Å. That may be what frees the guest, or a lower chain may avoid it."]}, "run_times": ["further relaxations at one charge, in r²SCAN at the searches' cutoff, in our DFT code, 2 runs (111 atoms): 1,150 to 1,315 s each on 16 vCPUs (AMD EPYC, Intel Xeon).", "a stretch of the search for hops, in r²SCAN at the searches' cutoff, in our DFT code, 3 runs (111 atoms): 5,327 to 7,231 s each on 16 vCPUs (AMD EPYC, Intel Xeon).", "searches for saddles and their ends with a learned potential, and not DFT, 6 runs (111 atoms): 355 to 633 s each on one shared H100.", "saddles from proposed paths, in r²SCAN at the searches' cutoff, in our DFT code, 2 runs (111 atoms): 4,773 to 5,194 s each on 16 vCPUs (AMD EPYC, Intel Xeon).", "a stretch of the search for hops, in r²SCAN at the searches' cutoff, in our DFT code, 6 runs (111 atoms): 391 to 4,216 s each on one H100.", "bands that could complete a lower chain, in r²SCAN at the searches' cutoff, in our DFT code, 3 runs (111 atoms): 47 to 87 s each on one H100.", "relaxations of the film with the guest taken out, in r²SCAN at the searches' cutoff, in our DFT code, 3 runs (110 atoms): 208 to 346 s each on 4 vCPUs (AMD EPYC, AMD EPYC 9755).", "single points in r²SCAN, with the search for lower states, in our DFT code, 9 runs (110 to 111 atoms): 68 to 2,090 s each on 8 vCPUs (AMD EPYC 9755).", "saddles from proposed paths, in r²SCAN at the searches' cutoff, in our DFT code (111 atoms): 272 s on one H100.", "single points in r²SCAN, then r²SCAN+rVV10, then PBEsol, with the search for lower states, in our DFT code, 6 runs (111 atoms): 222 to 1,070 s each on 8 vCPUs (AMD EPYC, AMD EPYC 9755).", "single points in HSE06, then DD-PBE0, with the search for lower states, in our DFT code, 6 runs (111 atoms): 45 to 128 s each on one H100."]}